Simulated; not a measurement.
{"formula": "CoPt4", "space_group": "I4/mmm", "property": "surface energy and work function", "of": {"face": "(1 0 1)", "termination": "half a plane of Co, with Pt at 0.53 Å beneath it as cut"}, "method": {"name": "r²SCAN on a slab", "program": "dft", "known_error": "In our r²SCAN tests on four faces of Fe and Ni, work functions were 0.25 to 1.0 eV too low, and Fe's mean surface energy matched measurement; other magnets' are untested."}, "notes": ["The slab was started in the crystal's magnetic order, and no other was tried at the face.", "The surface stress is rough: in our test on one face of a metal, it went from 0.8 to 1.9 N/m with the mesh and the thickness.", "The moments are sizes, for each element's outermost atoms, however deep those lie. Each is within a sphere whose radius is about 0.4 of its atom's shortest bond, so a change in that bond at the face changes the value by that alone.", "The cut leaves half of one plane on each side, and a face that ends in a whole plane can have very different values.", "The cut breaks 37.2 Pt–Pt (2.73 to 2.83 Å), 14.9 Co–Pt (2.63 Å) and 3.7 Co–Co (2.73 Å) bonds per nm², for the two new faces together.", "The slab is bare and stoichiometric. A learned potential (PET-OMat) chose its cut and starting positions, from which r²SCAN relaxed it, with its middle held. A reconstruction may have been missed, and no other thickness was tried.", "The values leave out spin–orbit coupling.", "The remaining notes are on the crystal's structure and ground state.", "r²SCAN puts the magnetic metals Cr, Fe and Co too low in energy beside many of their compounds, so one that has been made can seem unstable, most of all where that element is among its competing phases.", "r²SCAN can give a metal moments that are too large, or that the real one lacks, and can choose the wrong order."], "values": {"surface_energy_J_per_m2": 1.94, "work_function_eV": 5.06, "tensile_surface_stress_averaged_over_directions_N_per_m": 3.2, "outer_atoms_move_out_from_slab_middle_A": {"Co": -0.39}, "moment_within_spheres_of_topmost_atoms_μB": {"Co": 2.24, "Pt": 0.14}, "their_moment_within_spheres_in_the_crystal_μB": {"Co": 2.27, "Pt": 0.23}}, "structure": {"cell": {"a": 2.726, "c": 19.554}, "sites": [["Co", "2a", 0, 0, 0], ["Pt", "4e", 0, 0, 0.1976], ["Pt", "4e", 0, 0, 0.4086]], "relaxed_in": "r²SCAN", "starting_structure": "a calculated one from the Alexandria database", "slab": {"atoms": 40, "thickness_A": 10.8, "surface_cell": {"a": 2.73, "b": 19.74, "gamma": 90.0}}}, "ground_state": {"method": "r²SCAN", "program": "dft", "energy_above_hull_meV_per_atom": 31, "magnetic_order": "ferromagnetic"}, "notes_on_the_results": {"notes": ["Relaxing forms new Pt–Pt bonds of 2.67 Å in place of severed ones.", "Another cut of this face gives 2.0 J/m², as the mean of its two sides."]}, "run_times": {"this_property": ["The learned potential PET-OMat, first guess at the structure, which DFT may not use (5 atoms): 19 s on 4 vCPUs (AMD EPYC).", "The learned potential PET-OMat, screening and relaxations of candidate slabs, 3 runs (at most 96 atoms): from 25 s (1 face) to 2.5 min (14 faces) on 16 vCPUs, summing to 3.8 min.", "r²SCAN relaxation in a fixed cell (25 atoms, 56 k-points, spin-polarised, cell with vacuum, 5 steps): 2.4 min on 16 vCPUs (AMD EPYC).", "r²SCAN single point, 2 runs (spin-polarised): 7 s (5 atoms, 2,900 k-points) and 8 s (25 atoms, 100 k-points, cell with vacuum) on one H100 GPU.", "r²SCAN single point (5 atoms, 2,800 k-points, spin-polarised): 74 s on 4 vCPUs (Intel Xeon 6975P-C).", "r²SCAN relaxation in a fixed cell, 3 runs (spin-polarised, cell with vacuum): from 14 s (10 atoms, 196 k-points, 3 steps) to 3.5 min (40 atoms, 28 k-points, 6 steps) on 16 vCPUs (AMD EPYC), summing to 6.2 min.", "r²SCAN single point, 5 runs (spin-polarised): from 19 s (10 atoms, 400 k-points, cell with vacuum) to 3.1 min (20 atoms, 120 k-points, cell with vacuum) on 16 vCPUs (AMD EPYC), summing to 8.4 min.", "Together these used 5.7 vCPU-hours and 15 s of an H100.", "These runs were for 4 cuts of its faces together."]}}